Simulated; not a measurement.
{"reaction": "[Cu(H₂O)₄]⁺ + C₂H₂O₂S²⁻ ⇌ [Cu(C₂H₂O₂S)(H₂O)₂]⁻ + 2 H₂O", "what": "Binding of C₂H₂O₂S²⁻, to give Cu(I) with 1 × thioglycolate, at a net charge of −1", "ligand": {"name": "thioglycolate", "as_a_neutral_molecule": "C₂H₄O₂S", "SMILES_without_its_movable_protons,_and_with_its_donors_numbered": "[S-:1]CC([O-:2])=[O:3]"}, "about": "An equilibrium in water at 25 °C and infinite dilution, of the sort that decides what wet etches, cleans and polishes dissolve and keep in solution. A complex here has one central atom, and is given in its lowest form found, with whatever number of bound waters that has. Ions and ligands are crossed to fill series, so many of these species would really precipitate, polymerise or react further, or form too slowly to be seen, and none of that is considered.", "series": ["Binding of C₂H₂O₂S²⁻, to give M(I) with 1 × thioglycolate, at a net charge of −1", "Binding of L, with a charge of −2, to give Cu(I) with 1 × L, at a net charge of −1", "Binding of C₂H₂O₂S²⁻, to give Cu(I) with n × thioglycolate, at a net charge of +1 − 2n"], "method": {"solvent": "There are two models of the water, both inside a continuum. The fuller one gives each solute 12 explicit outer waters, beyond any that are bound to its centre. The other has no outer waters. The continuum has no hydrogen bonds, and hydrates small or highly charged ions too weakly, so without outer waters a reaction that neutralises charge is often too favourable by many powers of ten.", "structures": "The learned potential OrbMol-v2, with a cheap continuum and corrections from DFT, searched the number of bound waters, the donors, the protons' places, the shape and the conformation. The lowest forms were then relaxed in B3LYP-D4 by PySCF, in C-PCM water with SMD's radii, with def2-SVP on H to F, def2-TZVP on heavier atoms (less the main groups' f functions), and diffuse functions on N, chalcogens and halogens. They were ranked by their free energy in ωB97M-V, the main method, less 8 kJ/mol for each bound water, which is our estimate of its gain from outer waters. The lowest was given outer waters, as were any close second and any likely form with one or two more bound waters, which may last only among outer ones. The lowest of those was then taken, by that method and the potential's vibrations, or by DFT's own where those were in doubt. It's used in every method. The model with no outer waters uses the form from which that cluster was begun, which needn't be its own lowest. Except under its clusters, a species is described below as it is with no outer waters.", "outer_waters": "The learned potential searched about 250 arrangements of the outer waters on that form, and B3LYP-D4 relaxed the whole of the likeliest cluster in which the solute keeps its protons and ligands. Its vibrations are from one-sided differences of DFT's forces, less the potential's estimate of their anharmonic error. A solute X has the chemical potential of X(H₂O)₁₂, less that of (H₂O)₁₂ at a twelfth of the liquid's concentration. One minimum so stands for the liquid's many arrangements. Bound waters may come off as it relaxes, which leaves more than 12 outer ones, and those further ones are subtracted at water's own chemical potential. The solute's conformation isn't searched again among the waters, so it may keep an inner hydrogen bond that they would really open. A free ligand, or an ion with only water's ligands, usually has the mean of two or three independent searches. Any CCSD(T) value with outer waters is ωB97M-V's, plus what CCSD(T) changes in the reaction without them, in which each proton is for this counted as H₃O⁺ less H₂O. There is none if a species has another form among the waters.", "free_energies": "All methods share the terms for nuclear motion: a rigid rotor with B3LYP-D4's unscaled harmonic vibrations, from differences of its forces, with Grimme's free-rotor entropy for modes under about 100 cm⁻¹. Small imaginary wavenumbers, which waters' nearly free turns often give, count as real. The terms include the spin's multiplicity and the symmetry number, which for a complex and its clusters is that of its donors on the nearest ideal polyhedron, halved if it's chiral and its ligand isn't. A linear complex has the whole molecule's, if that is larger. Other forms, conformers and orbital degeneracy aren't counted. Solutes are at 1 mol/L, and water is the pure liquid.", "energies": "Final energies are single points by PySCF, in the def2-TZVPD basis with density fitting, in SMD's continuum of water at 25 °C, with SMD18's radii for Br and I and at least 2 Å for each metal. Elements past Kr have def2's scalar-relativistic core potentials, and there is no other relativity, no spin–orbit coupling and no counterpoise correction. The second continuum is C-PCM, with 1.2 times the van der Waals radii (1.32 Å for H, and at least 2.4 Å for metals) and no surface tensions. The values in a vacuum are on the same structures. There most ions with two or more negative charges don't bind their last electrons, which only the basis holds in. CCSD(T) is a composite estimate of its basis limit in a vacuum, with ωB97M-V's solvation energy added: Hartree–Fock in quadruple zeta, MP2's correlation extrapolated from triple and quadruple zeta (both by PySCF), and Psi4's DLPNO-CCSD(T) less its local MP2 in triple zeta, with its normal cut-offs, but for a tight one on pairs and looser ones on triples. The bases are jun-cc-pV(n+d)Z for H, B to F and Al to Cl, cc-pwCVnZ for the d block, and aug-cc-pwCVnZ less its highest diffuse shell for the heavier p block, with core potentials from Cu on. The d block's outer cores and the heavier p block's d shells are correlated, and other cores are frozen. On 14 small reactions of ours, the local approximation was 0.014 eV (0.6% of their mean size) from canonical CCSD(T) on average, and at most 0.04 eV (3%), and bound every complex a little too weakly.", "water": "With outer waters, a water molecule's chemical potential is the step from (H₂O)₁₂ to (H₂O)₁₃, by the means of about 16 searches of each. Without them, it's that of one molecule in the continuum, at 55.34 mol/L.", "properties": "Charges, spins and Wiberg's bond orders are of ωB97M-V's orbitals in SMD, in intrinsic atomic orbitals that are built on the free atoms' Hartree–Fock orbitals. The frontier levels are that calculation's too, where the lowest empty one is often a diffuse state, and the dipole is about the centre of mass.", "tests": "Of 464 species that were searched again with twice the starts, 13 came out over 14 kJ/mol lower with outer waters, which is 2.5 powers of ten in a constant, and 13 as much higher. The largest fall was 25 kJ/mol. Of 925 searches of outer waters on ions that had several, 1 ended over 25 kJ/mol above their middle one, or the lower of two. Such a stray is left out, but wouldn't be noticed in a complex with a ligand, which nearly always has only one. In 189 reactions with no outer waters, ωB97M-V/def2-QZVPPD was 2.9 kJ/mol from the main method on average (4.2% of their free energies' mean size). In 189 reactions with no outer waters, ωB97M-V by Psi4 was 0.9 kJ/mol from the main method on average (1.3% of their free energies' mean size).", "runs": "The runs below include those on rival forms, whose warnings needn't apply to the forms that are used."}, "results": [{"model": "with 12 outer waters", "equation": "[Cu(H₂O)₄]⁺ + C₂H₂O₂S²⁻ ⇌ [Cu(C₂H₂O₂S)(H₂O)₂]⁻ + 2 H₂O", "known_error": "Against 553 binding constants that were measured, or follow from measured constants, ωB97M-V's values with 12 outer waters were 2.5 powers of ten off on average (50% of their mean size), with a mean error of +1.8. The other methods' average misses were: PBE0-D3(BJ) 3.3, r²SCAN-D4 2.9, CCSD(T) 2.5 (on 131). Between like-charged cases that differ only in the ion or the ligand, the 2741 changes were off by 67% of their measured mean size, and 92% of the 1754 of a power of ten or more had the right sign. Within one oxidation state, the 2708 changes were off by 67% of their measured mean size, and 92% of the 1736 of a power of ten or more had the right sign. The check of ωB97M-V, whose marks were 2 powers of ten, 50% and 85%, was missed. For the 172 with a ligand that we class, like this one, as binding by two donors, the mean error was +2.3, with a standard deviation of 1.8. For the 7 with this case's charges, the mean error was +0.3, with a standard deviation of 2.8. For the 5 with this ion, the mean error was −1.1, with a standard deviation of 1.3. For the 3 with this ligand, the mean error was +0.9.", "scatter": "Independent searches of one solute's outer waters scatter by about 6 kJ/mol, which here is a standard deviation of about 1.4 in the value.", "log₁₀ K of binding": {"ωB97M-V": 11.5, "PBE0-D3(BJ)": 12.8, "r²SCAN-D4": 14.0, "CCSD(T)": 14.5}, "agreement": "The 4 methods agree in sign, and span 3.0, or 26% of ωB97M-V's value. They share the structures and the model of the water, whose errors aren't in that spread."}, {"model": "with no outer waters", "equation": "[Cu(H₂O)₄]⁺ + C₂H₂O₂S²⁻ ⇌ [Cu(C₂H₂O₂S)(H₂O)₂]⁻ + 2 H₂O", "known_error": "Against 553 binding constants that were measured, or follow from measured constants, ωB97M-V's values with no outer waters were 9.3 powers of ten off on average (185% of their mean size), with a mean error of +9.3. The other methods' average misses were: PBE0-D3(BJ) 10.0, r²SCAN-D4 10.1, LC-ωPBE-D3(BJ) 10.4, CCSD(T) 9.1 (on 188). Between like-charged cases that differ only in the ion or the ligand, the 2741 changes were off by 121% of their measured mean size, and 93% of the 1754 of a power of ten or more had the right sign. Within one oxidation state, the 2708 changes were off by 120% of their measured mean size, and 93% of the 1736 of a power of ten or more had the right sign. The check of ωB97M-V, whose marks were 2 powers of ten, 50% and 85%, was missed. For the 172 with a ligand that we class, like this one, as binding by two donors, the mean error was +9.8, with a standard deviation of 4.6. For the 7 with this case's charges, the mean error was +9.1, with a standard deviation of 3.3. For the 5 with this ion, the mean error was +1.9, with a standard deviation of 2.8. For the 3 with this ligand, the mean error was +14.3.", "log₁₀ K of binding": {"ωB97M-V": 21.2, "PBE0-D3(BJ)": 23.7, "r²SCAN-D4": 25.5, "LC-ωPBE-D3(BJ)": 23.8, "CCSD(T)": 24.3}, "agreement": "The 5 methods agree in sign, and span 4.3, or 20% of ωB97M-V's value. They share the structures and the model of the water, whose errors aren't in that spread.", "in_another_continuum": {"ωB97M-V in C-PCM": 20.3}}], "free_energy's_parts_kJ_per_mol": {"ωB97M-V energy in a vacuum": -875.6, "ωB97M-V SMD solvation": 750.3, "B3LYP-D4 nuclear motion, with spin and symmetry": 4.0, "total with no outer waters": -121.2, "ωB97M-V change to the model with outer waters": 55.7, "total with 12 outer waters": -65.5}, "species": [{"species": "[Cu(H₂O)₄]⁺", "spin": "singlet", "coordination_number": 4, "shape": "tetrahedral", "bonds_to_the_centre": [{"donor": "H₂O", "B3LYP-D4_lengths_Å": [2.13, 2.135, 2.158, 2.171], "ωB97M-V_bond_orders": [0.12, 0.11, 0.1, 0.1]}], "ωB97M-V_charges_e": {"Cu": 0.76, "H₂O, on average": 0.06}, "most_positive_proton": {"on": "O", "ωB97M-V_charge_e": 0.43, "B3LYP-D4_bond_length_Å": 0.97}, "ωB97M-V_levels_eV": {"highest filled": -8.526, "lowest empty": 0.333}, "ωB97M-V_dipole_D": 4.19, "ωB97M-V_SMD_solvation_energy_kJ_per_mol": -285.2, "CCSD_T1_diagnostic": 0.0129, "B3LYP-D4_zero_point_energy_kJ_per_mol": 247.7, "B3LYP-D4_symmetric_stretch_of_the_bonds_to_the_centre_cm⁻¹": 277, "symmetry_number": 12, "searched": {"relaxations by the learned potential": 264, "constitutions ranked by DFT": 9, "forms that DFT began to relax": 6}, "other_forms": [{"form": "[Cu(H₂O)₃]⁺", "spin": "singlet", "shape": "T-shaped", "donors": {"H₂O": 3}, "free_energy_above_it_with_no_outer_waters_kJ_per_mol": {"ωB97M-V": -3.2, "PBE0-D3(BJ)": -3.8, "r²SCAN-D4": -4.4, "LC-ωPBE-D3(BJ)": -6.5}}, {"form": "[Cu(H₂O)₂]⁺", "spin": "singlet", "shape": "linear", "donors": {"H₂O": 2}, "free_energy_above_it_with_no_outer_waters_kJ_per_mol": {"ωB97M-V": -0.9, "PBE0-D3(BJ)": -2.3, "r²SCAN-D4": 0.8, "LC-ωPBE-D3(BJ)": -6.2}}], "forms_compared_with_outer_waters": {"about": "Each is from its own search, and as DFT left it. Their free energies are by ωB97M-V and the learned potential's vibrations, and are unsure by about 10 kJ/mol. ", "forms": [{"form": "[Cu(H₂O)₄]⁺", "spin": "singlet", "shape": "tetrahedral", "donors": {"H₂O": 4}, "free_energy_kJ_per_mol": 0}, {"form": "[Cu(H₂O)₃]⁺", "spin": "singlet", "shape": "trigonal planar", "donors": {"H₂O": 3}, "free_energy_kJ_per_mol": 6}]}, "its_clusters_with_outer_waters": [{"hydrogen_bonds_given_to_the_outer_waters": 8, "hydrogen_bonds_taken_from_them": 4, "ωB97M-V_charge_on_them_e": 0.31, "B3LYP-D4_bonds_to_the_centre_Å": {"H₂O": [2.062, 2.175, 2.176, 2.201]}, "ωB97M-V_chemical_potential_less_that_with_no_outer_waters_kJ_per_mol": -1.8}, {"hydrogen_bonds_given_to_the_outer_waters": 8, "hydrogen_bonds_taken_from_them": 4, "ωB97M-V_charge_on_them_e": 0.32, "B3LYP-D4_bonds_to_the_centre_Å": {"H₂O": [2.064, 2.183, 2.183, 2.208]}, "ωB97M-V_chemical_potential_less_that_with_no_outer_waters_kJ_per_mol": -3.8}]}, {"species": "C₂H₂O₂S²⁻", "spin": "singlet", "ωB97M-V_most_negative_donor's_charge_e": -0.82, "ωB97M-V_levels_eV": {"highest filled": -6.967, "lowest empty": 1.146}, "ωB97M-V_dipole_D": 4.04, "ωB97M-V_SMD_solvation_energy_kJ_per_mol": -879.8, "CCSD_T1_diagnostic": 0.0166, "B3LYP-D4_zero_point_energy_kJ_per_mol": 104.7, "symmetry_number": 1, "searched": {"relaxations by the learned potential": 132, "constitutions ranked by DFT": 1, "forms that DFT began to relax": 2}, "its_clusters_with_outer_waters": [{"hydrogen_bonds_given_to_the_outer_waters": 0, "hydrogen_bonds_taken_from_them": 9, "ωB97M-V_charge_on_them_e": -0.71, "ωB97M-V_chemical_potential_less_that_with_no_outer_waters_kJ_per_mol": -62.3}, {"hydrogen_bonds_given_to_the_outer_waters": 0, "hydrogen_bonds_taken_from_them": 9, "ωB97M-V_charge_on_them_e": -0.73, "ωB97M-V_chemical_potential_less_that_with_no_outer_waters_kJ_per_mol": -64.8}, {"hydrogen_bonds_given_to_the_outer_waters": 0, "hydrogen_bonds_taken_from_them": 8, "ωB97M-V_charge_on_them_e": -0.7, "ωB97M-V_chemical_potential_less_that_with_no_outer_waters_kJ_per_mol": -62.7}]}, {"species": "[Cu(C₂H₂O₂S)(H₂O)₂]⁻", "spin": "singlet", "coordination_number": 3, "shape": "distorted T-shaped", "opposite_each_other": ["H₂O and thiol S of C₂H₂O₂S"], "bonds_to_the_centre": [{"donor": "thiol S of C₂H₂O₂S", "B3LYP-D4_lengths_Å": [2.179], "ωB97M-V_bond_orders": [0.44]}, {"donor": "H₂O", "B3LYP-D4_lengths_Å": [2.034, 2.286], "ωB97M-V_bond_orders": [0.13, 0.06]}], "ωB97M-V_charges_e": {"Cu": 0.62, "C₂H₂O₂S": -1.63, "H₂O, on average": 0.0}, "most_positive_proton": {"on": "O", "ωB97M-V_charge_e": 0.436, "B3LYP-D4_bond_length_Å": 0.971}, "ωB97M-V_levels_eV": {"highest filled": -7.659, "lowest empty": 0.644}, "ωB97M-V_dipole_D": 19.23, "ωB97M-V_SMD_solvation_energy_kJ_per_mol": -353.1, "CCSD_T1_diagnostic": 0.0178, "B3LYP-D4_zero_point_energy_kJ_per_mol": 236.9, "symmetry_number": 1, "searched": {"relaxations by the learned potential": 176, "constitutions ranked by DFT": 23, "forms that DFT began to relax": 9}, "other_forms": [{"form": "[Cu(C₂H₂O₂S)(H₂O)]⁻", "spin": "singlet", "shape": "T-shaped", "donors": {"thiol S of C₂H₂O₂S": 1, "carboxyl O of C₂H₂O₂S": 1, "H₂O": 1}, "free_energy_above_it_with_no_outer_waters_kJ_per_mol": {"ωB97M-V": -10.4, "PBE0-D3(BJ)": -7.6, "r²SCAN-D4": -6.4, "LC-ωPBE-D3(BJ)": -12.7}}], "B3LYP-D4_harmonic_wavenumbers_cm⁻¹": "36 56 80 86 99 106 140 169 211 257 293 336 376 407 455 541 566 585 701 820 903 910 942 1131 1220 1396 1442 1544 1583 1626 3003 3065 3131 3752 3809 3825", "B3LYP-D4_atoms_Å": "Cu 0.000 0.000 0.000; S -1.069 -1.281 -1.402; C -2.378 -0.153 -2.077; C -1.805 0.851 -3.071; O -1.789 0.545 -4.293; O -1.360 1.956 -2.617; H -3.114 -0.790 -2.588; H -2.876 0.374 -1.252; O 1.379 0.525 1.401; O -0.787 2.145 -0.061; H 1.046 1.165 2.052; H 1.748 -0.204 1.924; H -0.071 2.795 0.004; H -1.041 2.123 -1.035", "forms_compared_with_outer_waters": {"about": "Each is from its own search, and as DFT left it. Their free energies are by ωB97M-V and the learned potential's vibrations, and are unsure by about 10 kJ/mol. ", "forms": [{"form": "[Cu(C₂H₂O₂S)(H₂O)₂]⁻", "spin": "singlet", "shape": "T-shaped", "donors": {"thiol S of C₂H₂O₂S": 1, "H₂O": 2}, "free_energy_kJ_per_mol": 0}, {"form": "[Cu(C₂H₂O₂S)(H₂O)]⁻", "spin": "singlet", "shape": "linear", "donors": {"thiol S of C₂H₂O₂S": 1, "H₂O": 1}, "free_energy_kJ_per_mol": 8}, {"form": "[Cu(C₂H₂O₂S)(H₂O)]⁻", "spin": "singlet", "shape": "T-shaped", "donors": {"thiol S of C₂H₂O₂S": 1, "carboxyl O of C₂H₂O₂S": 1, "H₂O": 1}, "free_energy_kJ_per_mol": 12}]}, "its_clusters_with_outer_waters": [{"hydrogen_bonds_given_to_the_outer_waters": 3, "hydrogen_bonds_taken_from_them": 9, "ωB97M-V_charge_on_them_e": -0.33, "B3LYP-D4_bonds_to_the_centre_Å": {"thiol S of C₂H₂O₂S": [2.196], "H₂O": [2.013, 2.296]}, "ωB97M-V_chemical_potential_less_that_with_no_outer_waters_kJ_per_mol": -28.4}], "the_first_cluster's_B3LYP-D4_atoms_Å": "Cu 0.000 0.000 0.000; S -1.549 -1.179 -1.015; C -2.779 0.115 -1.518; C -2.239 0.960 -2.659; O -2.401 0.547 -3.841; O -1.618 2.036 -2.373; H -3.686 -0.409 -1.846; H -3.016 0.746 -0.653; O 1.604 0.291 1.181; O -0.750 2.165 0.144; H 1.434 -0.248 2.000; H 2.438 -0.028 0.751; H 0.055 2.711 0.253; H -1.079 2.256 -0.790; O 1.091 1.567 -3.230; H 1.024 0.583 -3.310; H 0.199 1.835 -2.933; O 1.814 3.007 0.799; H 2.125 3.595 1.503; H 1.821 2.096 1.174; O 3.726 -0.224 -0.398; H 4.637 -0.217 -0.068; H 3.589 0.654 -0.858; O -1.418 2.004 -5.916; H -1.267 2.864 -5.469; H -1.772 1.442 -5.179; O 2.916 -2.283 -2.016; H 3.642 -2.531 -2.606; H 3.278 -1.557 -1.451; O -2.698 -2.180 -4.099; H -2.272 -2.431 -3.262; H -2.655 -1.194 -4.074; O -1.902 -1.066 2.369; H -1.855 -1.253 1.407; H -2.113 -0.100 2.400; O 0.774 -1.160 -3.357; H 1.544 -1.578 -2.902; H 0.045 -1.217 -2.699; O -2.405 1.650 2.249; H -1.813 1.907 1.500; H -2.088 2.161 3.008; O 3.135 2.140 -1.521; H 2.375 1.954 -2.131; H 2.729 2.577 -0.741; O 0.715 -1.176 3.239; H 0.749 -0.761 4.114; H -0.242 -1.155 2.977; O 0.966 0.924 -6.733; H 0.105 1.320 -6.445; H 0.872 0.804 -7.689; O -1.218 4.147 -4.077; H -0.309 4.439 -3.909; H -1.363 3.400 -3.444"}], "run_times": ["a search by a learned potential (OrbMol-v2, with a cheap continuum), with single points by B3LYP-D4 in C-PCM water in PySCF, 3 runs (3 to 16 atoms): 18 to 95 s each on 8 vCPUs (AMD EPYC).", "relaxation of the likeliest forms by B3LYP-D4 in C-PCM water, in PySCF, 3 runs (3 to 13 atoms): 17 to 305 s each on 4 vCPUs (AMD EPYC).", "a search by a learned potential (OrbMol-v2, with a cheap continuum), with single points and forces by B3LYP-D4 in C-PCM water in PySCF, 2 runs (13 to 17 atoms): 83 to 547 s each on 8 vCPUs (AMD EPYC).", "vibrations by B3LYP-D4 in C-PCM water, in PySCF, 6 runs (3 to 13 atoms): 5 to 226 s each on 4 vCPUs (AMD EPYC).", "def2-TZVPD single points in PySCF, in four functionals in SMD water, and in ωB97M-V also in C-PCM and a vacuum, 10 runs (3 to 14 atoms): 11 to 352 s each on 4 vCPUs (AMD EPYC).", "a search of outer waters by a learned potential (OrbMol-v2, with a cheap continuum), 10 runs (43 to 53 atoms): 372 to 959 s each on 32 vCPUs (AMD EPYC, Intel Xeon).", "relaxation with outer waters by B3LYP-D4 in C-PCM water, in PySCF, 10 runs (43 to 53 atoms): 387 to 1,938 s each on 16 vCPUs (AMD EPYC, Intel Xeon).", "def2-TZVPD single points in PySCF, in three functionals in SMD water, 9 runs (43 to 50 atoms): 531 to 1,105 s each on 16 vCPUs (AMD EPYC).", "vibrations with outer waters by B3LYP-D4 in C-PCM water, in PySCF, 9 runs (43 to 53 atoms): 1,102 to 2,861 s each on 32 vCPUs (AMD EPYC, Intel Xeon).", "relaxation of the likeliest forms by B3LYP-D4 in C-PCM water, in PySCF (17 atoms): 628 s on 8 vCPUs (Intel Xeon).", "vibrations by B3LYP-D4 in C-PCM water, in PySCF (14 atoms): 172 s on 16 vCPUs (AMD EPYC).", "a search for forms with more bound waters by a learned potential (OrbMol-v2, with a cheap continuum), with single points by B3LYP-D4 in C-PCM water in PySCF (17 atoms): 50 s on 8 vCPUs (Intel Xeon).", "def2-TZVPD single points in PySCF, in three functionals in SMD water (53 atoms): 829 s on 32 vCPUs (AMD EPYC)."]}